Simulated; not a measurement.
{"formula": "MoPt3", "space_group": "P4/mmm", "property": "plasma frequency and Fermi velocity", "method": {"name": "r²SCAN", "program": "The DFT code and BoltzTraP2 26.3.1", "known_error": "In our tests on 28 metals, its plasma frequencies missed the measured ones by 13% in the median and were mostly too high, most of all in the magnets Fe and FeSn, at 1.7 and 2.6 times the measured."}, "notes": ["BoltzTraP2 interpolated the bands from 1944 irreducible k-points. The sums over the Fermi surface are at 300 K, without spin–orbit coupling. The plasma frequency is Drude's, unscreened. All electrons are taken to have one mean free path λ, which isn't calculated. Correlations that make electrons heavier are left out."], "structure": {"cell": {"a": 2.751, "c": 8.04}, "sites": [["Mo", "1a", 0, 0, 0], ["Pt", "1b", 0, 0, 0.5], ["Pt", "2h", 0.5, 0.5, 0.2395]], "relaxed_in": "r²SCAN", "starting_structure": "a calculated one from the Alexandria database"}, "values": {"plasma_frequency_eV": 7.08, "rms_fermi_velocity_1e5_m_per_s": 6.23, "resistivity_times_mean_free_path_1e-16_ohm_m2": 6.56, "lowest_plasma_frequency_eV": 5.23, "highest_plasma_frequency_eV": 7.84, "resistivity_times_mean_free_path_along_best_axis_1e-16_ohm_m2": 5.35, "resistivity_times_mean_free_path_along_worst_axis_1e-16_ohm_m2": 12.0}, "ground_state": {"method": "r²SCAN", "program": "dft", "energy_above_hull_meV_per_atom": 44, "magnetic_order": "none"}, "notes_on_the_results": {"notes": ["The plasma frequency is 7.84 eV in the ab plane and 5.23 along c, with a root mean square of 7.08. On their own k-mesh, these sums have 0.75 states per eV and atom at the Fermi level.", "The resistivity times λ is 5.35 × 10⁻¹⁶ Ω m² in the ab plane and 12.0 along c, with a harmonic mean of 6.56.", "The remaining notes are on the crystal's structure and ground state.", "Another structure of this formula, one built by analogy with a form of MoNi₃, in space group Pmmn, lies 26 meV per atom below the crystal."]}, "run_times": {"this_property": ["r²SCAN single point with band energies, 6 runs (4 atoms, 726 k-points): from 8 s (bands at 126 k-points) to 22 s (bands at 320 k-points) on 4 vCPUs (Intel Xeon), summing to 85 s.", "r²SCAN single point with band energies, 2 runs (4 atoms, 726 k-points, bands at 972 k-points): 6 to 7 s each on 16 vCPUs (Intel Xeon).", "BoltzTraP2, band interpolation and Boltzmann transport, 4 runs (4 atoms, 9 bands): from 15 s (315 irreducible k-points) to 54 s (1,944 irreducible k-points) on 4 vCPUs (AMD EPYC), summing to 1.8 min.", "Together these used 16 vCPU-minutes."]}}